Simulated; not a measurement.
{"formula": "Al2O3", "space_group": "R-3c", "property": "point defect", "of": {"defect": "Cr on Al's site"}, "method": {"name": "HSE06 supercell at one k-point, with the atoms relaxed from where r²SCAN left them after a search in PBEsol, and corrected for its size, with r²SCAN's changes of energy in a larger supercell of 190 atoms", "program": "VASP 6.6.1, with our DFT code for the band gap and the permittivities, and pydefect 0.10.1 for the correction", "known_error": "Twelve levels of V to Ni in five semiconductors, none an oxide or halide, lay 0.2 eV too near the valence band on average and up to 0.75; those tests had no larger supercell and no relaxation in the hybrid. This method failed a later check on 3d metals on a host atom's site, though it would have passed without the cases in Ge. It missed 10 of 29 measured levels, and we allowed at most a fifth. With each missed one put at a band edge, it was off by 22% of the gap on average, and a guess of mid-gap by 22%. That leaves out 16 more, which it hadn't settled or hadn't been run for. Of the 14 in hosts other than Ge it missed 1, and was off by 9%, against that guess's 22%."}, "notes": ["Charges from +3 to −3 were calculated, in a supercell of 80 atoms whose images lie 9.5 Å apart. There, at one mean-value k-point, away from Γ, VASP relaxed 47 defect structures with PBEsol, and then, with r²SCAN, the best at each charge that the defect held. A relaxation stops, often at its first step in the second functional, once it is predicted to gain under 4 meV more in the first or 8 meV in the second, and that gain is counted. One that runs out of steps may have up to 50 meV left. The size correction (after Kumagai and Oba) uses a static permittivity of 9.3 to 11.3 by axis.", "Only the nearest neighbours are listed, so longer bonds may be left out.", "The remaining notes are on the crystal's structure and ground state.", "The gap in r²SCAN is typically 20 to 30% too narrow, by our tests."], "caution": "Some of these results are doubtful; see the notes after them.", "structure": {"cell": {"a": 4.759, "c": 12.995}, "sites": [["Al", "12c", 0, 0, 0.1481], ["O", "18e", 0.3064, 0, 0.25]], "relaxed_in": "r²SCAN", "starting_structure": "a measured one from the Crystallography Open Database"}, "values": {"host_band_gap_eV": 8.09, "stable_charges": [2, 1, 0, -1, -2], "further_charges_may_be_stable": true, "transition_levels": [{"charges": "+2/+1", "above_valence_band_eV": 0.24, "below_conduction_band_eV": 7.85}, {"charges": "+1/0", "above_valence_band_eV": 1.5, "below_conduction_band_eV": 6.6}, {"charges": "0/-1", "above_valence_band_eV": 5.98, "below_conduction_band_eV": 2.12}, {"charges": "-1/-2", "above_valence_band_eV": 7.81, "below_conduction_band_eV": 0.28}], "capture_of_a_carrier": {"charge_before": -1, "captures": "hole", "zero_phonon_line_eV": 5.98, "relaxation_energy_eV": 1.58, "mean_phonon_energy_meV": 78, "huang_rhys_factor": 20.1, "classical_barrier_to_nonradiative_capture_eV": 3.07, "emission_peak_if_radiative_eV": 4.4, "emission_width_at_300_K_eV": 0.87}}, "ground_state": {"method": "r²SCAN", "program": "our DFT code", "energy_above_hull_meV_per_atom": 0, "magnetic_order": "none"}, "notes_on_the_results": {"notes": ["VASP then relaxed the perfect cell and seven of the defect's structures in HSE06, on the same lattice. The perfect cell's atoms hardly moved. The valence-band top is the perfect cell's highest level, moved by r²SCAN's step from its k-point to the true top, and the gap of 8.1 eV is HSE06's by our DFT code.", "The study in r²SCAN has these doubts. At a charge of +3, but for the move of the valence-band top to HSE06's, holes are bound hardly more deeply than in the perfect crystal, if at all, and may lie on the host. So that charge isn't counted. Whether a charge more positive than +2 is stable isn't known, since that turns on an energy that this method can't give. The hybrid started only from its structures, so a level beside a charge of +3 isn't settled here either.", "With r²SCAN, VASP also relaxed the states that are stable or nearly so in a larger supercell, of 190 atoms whose images lie 12.7 Å apart, and corrected them likewise. That changed their energies by −0.05 eV at +3, −0.03 eV at +2, 0.00 eV at +1, −0.01 eV at 0, −0.06 eV at −1 and −0.21 eV at −2. HSE06 wasn't run in that cell, and its energies at those charges are given the same changes. A still larger cell might move a level by up to as much again, either way.", "As the Fermi level rises through the gap, the defect's charge goes from +2 to +1, then 0, then −1, then −2. (+2/+1) lies 0.24 eV above the valence-band top and 7.85 eV below the conduction-band bottom. (+1/0) lies 1.50 eV above the valence-band top and 6.60 eV below the conduction-band bottom. (0/−1) lies 5.98 eV above the valence-band top and 2.12 eV below the conduction-band bottom. (−1/−2) lies 7.81 eV above the valence-band top and 0.28 eV below the conduction-band bottom.", "Counting from the valence-band top, the study from r²SCAN's energies, in the same gap, has (+3/+2) at 0.35 eV; (+2/+1) at 0.86 eV; (+1/0) at 1.97 eV; (0/−1) at 6.40 eV; (−1/−2) at 7.86 eV. Not all of that study's levels are settled.", "At a charge of +2, with one unpaired electron and 83% of the atoms' spin on one Cr, it has 6 O at 1.70 to 1.96 Å, where Al had 6 O at 1.86 to 1.97 Å. At a charge of +1, with two unpaired electrons and 96% of the atoms' spin on one Cr, it has 6 O at 1.83 to 1.96 Å, where Al had 6 O at 1.86 to 1.97 Å. At a charge of 0, with three unpaired electrons and 98% of the atoms' spin on one Cr, it has 6 O at 1.93 to 1.98 Å, where Al had 6 O at 1.86 to 1.97 Å. At a charge of −1, with four unpaired electrons and 96% of the atoms' spin on one Cr, it has 6 O at 1.95 to 2.21 Å, where Al had 6 O at 1.86 to 1.97 Å. At a charge of −2, with five unpaired electrons and 96% of the atoms' spin on one Cr, it has 3 O at 2.00 Å, where Al had 6 O at 1.86 to 1.97 Å, and lies 0.5 Å off the site.", "The defect's own relaxation in HSE06 gained 0.11 eV at +3, 0.06 eV at +2, 0.01 eV at +1, 0.01 eV at 0, 0.00 eV at −1, 0.00 eV at −2 and 0.03 eV at −3.", "At a charge of −1 the defect can capture a hole from the valence-band top, which frees 5.98 eV. The atoms then move, by 1.6 amu^½ Å in mass-weighted distance, and give 1.58 eV to phonons, so the emission peaks at 4.40 eV. Of that relaxation, 0.51 eV is the correction for the cell's size, mostly for the ions' polarisation beyond it. The motion and its forces are only those within the cell. By the forces that set off that motion, the phonons' mean energy is 78 meV, and so the Huang–Rhys factor is 20. That makes the band 0.83 eV wide at half its height in the cold, and 0.87 eV at 300 K. The two states' parabolas cross 3.1 eV up, which is the classical barrier to capture without light. Any error in HSE06's gap passes into these energies. Stiff modes rule the phonons' mean energy, so the Huang–Rhys factor is a lower bound. This isn't the light of a transition within Cr's own d or f shells, which wasn't calculated. In our one test, HSE06 put the emission of C in GaN 0.6 eV too low.", "At a charge of +1, −1 and −3 at least one starting structure didn't settle, or rearranged the whole cell, and is left out. Where Cr has a partly filled d or f shell, its levels are less sure, since its starting structures and spins are r²SCAN's, and a hybrid too can misplace such a shell. That near the valence-band top, and at so high a charge, (+2/+1) may not lie in the gap at all, given the error of the correction for the cell's size. That near the conduction-band bottom, and at so high a charge, (−1/−2) may not lie in the gap at all, given the error of the correction for the cell's size.", "In the study in r²SCAN, the last hole at a charge of +2 is bound hardly more deeply, if at all, than one that traps itself in the perfect crystal, which gains 0.81 eV with its self-interaction avoided. So it may belong or pass to the host, and that charge may not be stable. HSE06 often makes so wide a gap too narrow, by a few tenths of an eV or, in the widest, by over 2 eV, so levels may lie further from one edge or both than is given, and one just inside the true gap may be missed."]}, "run_times": {"this_property": ["Our DFT code, r²SCAN single point (10 atoms, 100 k-points): 6 s on 4 vCPUs (Intel Xeon).", "Our DFT code, HSE06 single point with band energies (10 atoms, 4×4×4 k-mesh, bands at 1 k-point): 9 s on 16 vCPUs (AMD EPYC).", "Our DFT code, r²SCAN single point with band energies (10 atoms, 6×6×6 k-mesh, bands at 4 k-points): 5 s on 4 vCPUs (Intel Xeon).", "Our DFT code, r²SCAN DFPT Γ-point phonons, permittivity and Born charges with their ground state (10 atoms, 100 k-points, 100-point k-mesh for the density and further k-points of its own for the field's response): 9 s on 16 vCPUs (AMD EPYC).", "pydefect, finite-size charge corrections, 54 runs: 2 to 3 s each on 4 vCPUs, summing to 2.1 min.", "Its runs, timed or not, include those on the perfect crystal, and the semilocal search for the defect's structures."]}}